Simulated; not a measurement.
{"formula": "Ba3SrO4", "space_group": "Cmmm", "property": "elastic stiffness", "method": {"name": "r²SCAN, from the stresses under strains of about 1% with the atoms relaxed, at 0 K", "program": "dft", "known_error": "In our tests of r²SCAN on semiconductors and insulators without moments, the bulk modulus was typically 6% from the measured one (167 crystals), and the shear modulus 4%, mostly too high (57)."}, "notes": ["The constants are the independent ones, in Voigt's notation, with x along a and y in the plane of a and b.", "The first three moduli are a polycrystal's, as Hill's means of Reuss's and Voigt's bounds, and they give the sound speeds and the Debye temperature. The hydrostatic bulk modulus is a single crystal's, in the limit of zero pressure. The minimum conductivity is Cahill's estimate of what vibrations alone would carry in the same solid fully disordered, at high temperature, and isn't the crystal's.", "An elastically stable crystal can still have unstable vibrations.", "The remaining notes are on the crystal's structure and ground state.", "The gap in r²SCAN is typically 20 to 30% too narrow, by our tests."], "structure": {"cell": {"a": 7.719, "b": 10.903, "c": 3.853}, "sites": [["Ba", "2a", 0, 0, 0], ["Ba", "4f", 0.25, 0.25, 0.5], ["Sr", "2b", 0.5, 0, 0], ["O", "4h", 0.2595, 0, 0.5], ["O", "4i", 0, 0.2559, 0]], "relaxed_in": "r²SCAN", "starting_structure": "a calculated one from the Alexandria database"}, "values": {"bulk_modulus_GPa": 79.1, "shear_modulus_GPa": 41.1, "young_modulus_GPa": 105, "poisson_ratio": 0.28, "elastically_stable": true, "elastic_constants_GPa": {"C11": 133, "C12": 48.6, "C13": 56.5, "C22": 141, "C23": 48.2, "C33": 131, "C44": 38.0, "C55": 45.7, "C66": 38.5}, "density_g_per_cm3": 5.77, "hydrostatic_bulk_modulus_GPa": 79.1, "bulk_modulus_bounds_GPa": [79.1, 79.1], "shear_modulus_bounds_GPa": [40.9, 41.2], "universal_anisotropy_index": 0.04, "bulk_over_shear_modulus": 1.93, "young_moduli_along_x_y_z_GPa": [102, 116, 101], "linear_compressibilities_along_x_y_z_per_TPa": [4.17, 4.18, 4.29], "longitudinal_sound_speed_km_per_s": 4.82, "transverse_sound_speed_km_per_s": 2.67, "mean_sound_speed_km_per_s": 2.97, "debye_temperature_K": 324, "minimum_lattice_thermal_conductivity_W_per_m_K": 0.76}, "ground_state": {"method": "r²SCAN", "program": "dft", "energy_above_hull_meV_per_atom": 24, "magnetic_order": "none"}, "run_times": {"this_property": ["r²SCAN relaxation in a fixed cell for the elastic constants, 6 runs (8 atoms, 120 k-points, 3 steps): 6 to 10 s each on 16 vCPUs (AMD EPYC), summing to 44 s."]}}